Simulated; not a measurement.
{"formula": "K2TiOSe2", "space_group": "C2/m", "property": "relaxed structure and formation energy", "method": {"name": "r²SCAN+rVV10", "program": "dft"}, "notes": ["A learned potential took the relaxation's first steps, and DFT finished it. No distortion of lower symmetry was looked for, except any that an order of spins or orbitals brings, so the crystal may be unstable against one.", "The hull is built from a list of measured and predicted phases of these elements, in the same method. Most of those were relaxed by a learned potential and then loosely by DFT, which in a few left the potential's cell as it was.", "In our tests the cohesive energies of 22 transition metals missed by 0.4 eV per atom on average, and a compound carries its elements' errors in proportion.", "A label such as K1 counts that element's sites, in the structure's order.", "Our list of phases has no other structure of this formula, so none was compared.", "The gap in r²SCAN+rVV10 is typically 20 to 30% too narrow, by our tests."], "caution": "Some of these results are doubtful; see the notes after them.", "values": {"formation_energy_eV_per_atom": -1.862, "energy_above_hull_meV_per_atom": 82, "cohesive_energy_eV_per_atom": 4.36, "band_gap_eV": 2.21, "gap_is_direct": false, "least_direct_gap_eV": 2.31, "density_g_per_cm3": 2.89, "volume_Å3_per_atom": 28.76, "magnetic_order": "none", "dimensions_of_bonding": 3, "is_polar": false, "nearest_neighbours_Å": {"Ti–O": 1.85, "Ti–Se": 2.35, "K–Se": 3.21}, "neighbours": {"K1": "5 Se at 3.29 to 3.47 Å and 2 O at 3.30 Å [distorted KSe₅O₂ pentagonal bipyramid]", "K2": "5 Se at 3.21 to 3.32 Å [KSe₅ square pyramid]", "Ti": "2 O at 1.85 Å (86° apart) and 2 Se at 2.35 and 2.37 Å [TiO₂Se₂, with angles of 86, 110, 115 and 116°]", "O": "2 Ti at 1.85 Å (94° apart) and 2 K at 3.30 Å", "Se1": "1 Ti at 2.37 Å and 5 K (2 at 3.29, 2 at 3.32 and 1 at 3.47 Å)", "Se2": "1 Ti at 2.35 Å and 5 K at 3.21 to 3.36 Å"}, "shortest_distances_of_other_pairs_Å": {"Ti–Ti": 2.7, "K–Ti": 3.84}, "lowest_mixture_of_other_formulas": [{"formula": "K6Ti2OSe6", "space_group": "P2_1/c", "share_of_atoms": 0.833, "formation_energy_eV_per_atom": -1.658, "structure_is_by_analogy": true}, {"formula": "TiO2", "space_group": "Pbcn", "share_of_atoms": 0.167, "formation_energy_eV_per_atom": -3.38, "structure_is_from": "the Materials Project"}], "energy_above_that_mixture_meV_per_atom": 82}, "structure": {"cell": {"a": 14.321, "b": 6.546, "c": 9.668, "beta": 130.38}, "sites": [["K", "4i", 0.0689, 0, 0.3249], ["K", "4i", 0.3317, 0, 0.2095], ["Ti", "4i", 0.3873, 0, 0.8341], ["O", "4g", 0, 0.307, 0], ["Se", "4i", 0.1992, 0, 0.7772], ["Se", "4i", 0.3721, 0, 0.5771]], "relaxed_in": "r²SCAN+rVV10", "before_relaxation": {"source": "a calculated one, made by putting other elements into a structure from the Materials Project or the Crystallography Open Database and relaxing it with the learned potential PET-OMat", "space_group": "C2/m", "cell": {"a": 14.351, "b": 6.752, "c": 9.946, "beta": 128.86}, "sites": [["K", "4i", 0.0795, 0, 0.3563], ["K", "4i", 0.3265, 0, 0.2073], ["Ti", "4i", 0.3915, 0, 0.8401], ["O", "4g", 0, 0.3112, 0], ["Se", "4i", 0.2035, 0, 0.7855], ["Se", "4i", 0.3787, 0, 0.5897]]}}, "notes_on_the_results": {"notes": ["In a separate calculation of its elastic constants at 0 K, a strain lowered the structure's energy, so it came out mechanically unstable. These values are for it undistorted.", "Through its 2 O and 2 Se, Ti shares an edge with 1 Ti. That count leaves out K.", "The formation energy is relative to bcc K, ω-Ti (lower in r²SCAN+rVV10 than its usual form), O₂ molecules and trigonal Se.", "The TiO₂ in the mixture lies 9 meV per atom below its usual form, which is in space group P4_2/mnm (COD 9001681).", "No moments survive from a start with parallel spins.", "The band gap is indirect, from Γ to the zone-boundary point k = (1, 0, 0). The least direct gap lies at the zone-boundary point k = (1, 0, 0). Here k is in the reciprocal axes of the conventional cell."], "on_the_method": {"known_error": "On compounds with a large volume per atom in our tests, it missed measured formation enthalpies by 0.06 eV per atom and volumes by 1.7% on average. Its competing phases and elements may have used any of our builds. Put on one zero, their energies agreed within 0.13 meV per atom in nine of ten, but about one magnetic run in fifty ended in another state."}}, "run_times": {"relaxation_and_ground_state": ["The learned potential PET-MAD, first guess at the structure, which DFT may not use (12 atoms): 14 s on 4 vCPUs (AMD EPYC).", "r²SCAN+rVV10 single point (12 atoms, 30 k-points, spin-polarised): 26 s on 4 vCPUs (Intel Xeon).", "r²SCAN+rVV10 single point (12 atoms, 135 k-points): 21 s on 16 vCPUs (Intel Xeon).", "r²SCAN+rVV10 relaxation (12 atoms, 30 k-points, 7 steps): 14 s on 16 vCPUs (Intel Xeon).", "r²SCAN+rVV10 single point with band energies (12 atoms, 36 k-points, bands at 84 k-points): 18 s on 16 vCPUs (Intel Xeon).", "r²SCAN+rVV10 single point with band energies (12 atoms, 36 k-points, bands at 10 k-points): 17 s on 4 vCPUs (Intel Xeon).", "Together these used 18 vCPU-minutes."]}}